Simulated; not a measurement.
{"material": "amorphous SiO₂/largely crystalline HfO₂ with an oxide layer of 75% Sm and 25% Ga", "family": "dipole layers between amorphous silica and largely crystalline hafnia", "design": {"dopant": "Sm", "codopant": "Ga", "share": 25}, "added_cations_1e14_per_cm2": {"Ga": 1.81, "Sm": 5.44}, "method": "Learned potentials made this structure. NEP89 quenched the two films, and PET-MAD relaxed them, and then, with every mass set to 25 u, melted the middle of the stack at 5000 K, held it at 3200 K for 4.5 ps, cooled it to 1400 K in 9 ps and then to 100 K, and relaxed it. r²SCAN in our DFT code at 500 eV (PAW, Γ point, dipole correction) then relaxed it for up to 12 steps, towards 0.12 eV/Å. Atoms tagged 0 stayed where the potentials put them, and those tagged 2 moved as one body. The undoped stacks' and crystalline oxides' values were calculated beforehand in our DFT code, with the same PAW files. A threshold shift is the vacuum step of a blank, which is the same stack with a layer of HfO₂, less this stack's. The learned potential is poor for open 4f shells, so it melted Y in place of Sm, and only the DFT relaxation tells the two apart. There Sm is trivalent, with its 4f electrons held in the core, so their levels are left out of the gap.", "check_against_measurements": "This method missed its check: for six elements, differences between mean shifts were 0.32 V off, where 0.25 was allowed and predicting no change gives 0.44. That supports a large change's direction, and not its size. The other quantities are unchecked. No measured shift was compared for Ga. No measured shift was compared for Sm.", "limits": "There is no silicon channel, gate metal or fixed charge, and the layer was put at the interface by hand. The potentials have no explicit long-range electrostatics. PET-MAD's energies favour large dipoles more than r²SCAN's do, so it probably exaggerates differences between layers. The slab's free faces can set its gap. The melt's height is fixed by an assumed volume for each oxide, which the added thickness mostly repeats.", "note": "This is one small glass. Its step scatters from glass to glass by 0.6 to 1.2 V, depending on the layer, so only the mean of many is a prediction. A state's shares are as our DFT code divides it among the atoms, and another division would give other shares.", "caution": "Some of these results are doubtful; see the notes after them.", "zero_of_the_shifts": "The blank only adds HfO₂ to HfO₂, which should shift nothing, yet its vacuum step lies 0.26 ± 0.05 V from that of the stack with no layer, for an unknown cause. So the zero of these shifts is unsure by about that much, and those from the blank were mostly more negative than the measured ones.", "threshold_shift_of_all_cells_V": {"mean": -0.354, "standard_error": 0.072, "cells": 126, "mean_from_the_stack_with_no_layer": -0.102}, "r2SCAN": {"vacuum_step_hafnia_less_silica_eV": -1.548, "slab_gap_eV": 4.155, "highest_filled_state_shares": {"O": 0.95, "Si": 0.0, "Hf": 0.02, "Ga": 0.0, "Sm": 0.03}, "lowest_empty_state_shares": {"O": 0.46, "Si": 0.0, "Hf": 0.41, "Ga": 0.04, "Sm": 0.09}, "threshold_shift_V": -0.097, "largest_force_left_eV_per_angstrom": 0.105, "dopants": {"Ga": {"effective_coordination_number": 3.94, "oxygen_bond_angstrom": 1.856, "share_of_its_oxygens_on_Si": 0.14, "share_of_its_oxygens_on_Hf": 0.43}, "Sm": {"effective_coordination_number": 5.52, "oxygen_bond_angstrom": 2.358, "share_of_its_oxygens_on_Si": 0.32, "share_of_its_oxygens_on_Hf": 0.64}}, "Si_O_Si_bridges": 42, "oxygens_on_one_Si": 12, "O_O_bonds": 0}, "structure_from_the_learned_potentials": {"cell_angstrom": [10.5, 10.5, 29.0], "elements": "O O O O O O Si Si Si O O O Si O Si Si Si Si O O O O O Si O O O Si O O Si O O O Si O O O Si O O Si O O O O O Si Si O Si O O O O O Si O O Si O Si O Si Si Si O O Si O O O O Hf Hf O Hf Hf O O Hf O O O Hf O O O O O O O Hf O Hf O O O O O Hf Hf O O O Hf Hf Hf O Hf O Hf O O O Hf O Hf O O O O O Hf O O O O O Hf O O Hf O Hf O O O Hf O O Hf Hf O O Ga O O O Sm O Sm O Sm Ga O Sm O O Sm Sm O O O", "tags": "11001100000011010001100001110101101101101100000100001011100001010101011112222112122221212122212121222122211211112112121221211112221211111111221211111111111111111111", "positions_angstrom": [[1.323, 5.638, 11.384], [3.711, 5.232, 10.578], [2.245, 6.961, 5.963], [9.739, 0.756, 5.177], [0.368, 1.25, 10.917], [7.533, 10.325, 9.768], [4.377, 3.445, 6.745], [8.325, 4.834, 6.525], [2.793, 5.748, 6.892], [3.972, 4.904, 6.112], [1.731, 2.239, 8.815], [9.006, 8.667, 5.504], [6.009, 8.195, 14.265], [6.918, 8.518, 11.457], [6.05, 4.673, 8.753], [7.838, 9.887, 11.321], [5.438, 9.182, 6.581], [8.047, 7.608, 6.302], [8.058, 1.578, 6.948], [7.571, 4.421, 17.848], [4.265, 7.765, 10.59], [2.16, 9.079, 7.714], [0.265, 2.458, 6.753], [9.608, 6.411, 8.536], [4.755, 3.789, 8.305], [6.663, 3.835, 10.017], [5.63, 1.619, 15.015], [0.388, 10.15, 11.212], [3.973, 8.956, 5.906], [10.448, 3.712, 10.361], [6.451, 1.424, 6.825], [7.911, 3.282, 12.403], [3.463, 9.693, 17.828], [10.213, 9.863, 7.384], [10.284, 5.145, 11.126], [2.309, 3.069, 11.254], [1.187, 9.284, 5.306], [5.7, 6.169, 9.197], [5.612, 6.963, 16.927], [9.506, 5.06, 7.638], [9.455, 6.091, 10.111], [2.625, 4.668, 11.614], [5.422, 9.258, 8.224], [1.712, 4.614, 7.363], [3.032, 2.526, 6.631], [6.487, 8.022, 6.175], [5.645, 2.652, 6.113], [4.174, 6.476, 9.623], [9.346, 2.083, 6.087], [3.34, 6.514, 8.204], [2.411, 8.58, 6.178], [6.914, 4.845, 7.372], [4.954, 8.52, 13.034], [8.411, 7.38, 7.91], [0.742, 9.435, 9.829], [9.409, 9.602, 11.608], [1.079, 2.536, 10.291], [0.404, 7.352, 8.307], [8.251, 6.157, 5.588], [1.647, 2.975, 7.386], [6.047, 0.08, 6.022], [5.283, 8.713, 11.429], [5.942, 1.275, 8.358], [6.511, 3.786, 11.646], [10.173, 9.781, 5.763], [5.979, 10.41, 9.256], [8.738, 3.546, 5.603], [5.101, 10.171, 10.641], [0.667, 8.96, 8.328], [5.44, 2.759, 12.37], [2.85, 4.583, 13.198], [6.739, 9.58, 14.729], [2.131, 7.418, 18.999], [1.974, 4.526, 22.291], [8.971, 4.52, 22.297], [0.222, 0.385, 21.999], [0.227, 7.11, 23.392], [7.232, 0.187, 19.334], [6.185, 1.904, 18.904], [7.225, 5.635, 22.012], [0.148, 8.493, 19.656], [7.225, 0.386, 22.006], [5.476, 5.966, 23.823], [0.206, 3.106, 21.808], [3.723, 1.857, 23.392], [7.148, 10.171, 17.481], [1.972, 0.717, 23.809], [0.999, 1.551, 17.03], [5.471, 3.154, 23.777], [1.999, 9.647, 20.147], [1.982, 8.41, 23.755], [3.741, 8.359, 21.804], [0.218, 1.858, 23.391], [9.302, 5.365, 15.289], [3.732, 7.112, 23.392], [1.036, 3.03, 14.891], [8.978, 8.407, 23.769], [1.679, 7.704, 14.457], [1.978, 5.97, 23.815], [1.966, 3.156, 23.758], [5.477, 9.772, 22.288], [2.002, 0.484, 18.431], [8.974, 0.712, 23.817], [3.726, 0.386, 21.997], [5.482, 8.408, 23.767], [7.248, 3.475, 19.584], [3.586, 3.191, 19.638], [5.477, 4.521, 22.3], [1.478, 5.677, 16.522], [1.49, 5.558, 18.615], [5.078, 8.027, 15.689], [7.868, 5.214, 13.664], [5.468, 0.711, 23.815], [8.97, 9.554, 20.068], [3.454, 1.963, 17.933], [7.221, 1.858, 23.399], [3.176, 4.456, 18.124], [8.973, 9.771, 22.29], [8.795, 1.296, 15.046], [8.98, 5.964, 23.821], [3.731, 3.107, 21.811], [0.41, 10.106, 15.124], [3.729, 5.634, 22.007], [7.255, 1.88, 13.794], [8.711, 1.791, 19.495], [1.957, 4.422, 20.247], [5.37, 4.173, 20.112], [8.964, 3.155, 23.775], [7.219, 3.105, 21.814], [1.975, 9.776, 22.284], [10.159, 6.705, 18.717], [0.223, 5.632, 22.006], [3.874, 8.568, 19.509], [1.754, 1.89, 19.842], [10.399, 2.841, 19.757], [7.091, 3.78, 14.801], [9.681, 7.778, 16.331], [7.227, 7.179, 17.063], [8.837, 6.028, 17.097], [9.049, 4.304, 20.228], [0.221, 8.357, 21.806], [7.229, 7.112, 23.399], [2.124, 3.288, 16.7], [7.231, 8.356, 21.809], [5.492, 9.757, 20.082], [0.124, 1.455, 15.326], [3.234, 0.15, 14.619], [5.227, 5.526, 16.433], [9.718, 5.273, 12.645], [5.762, 3.538, 16.469], [0.357, 3.896, 18.113], [1.258, 8.053, 16.537], [0.492, 9.601, 18.039], [4.929, 10.351, 16.083], [1.857, 9.521, 14.008], [4.912, 7.426, 18.316], [8.587, 9.582, 15.906], [3.694, 3.308, 15.552], [1.526, 9.884, 12.289], [0.949, 5.486, 14.294], [3.698, 2.345, 13.667], [6.432, 5.286, 12.228], [7.066, 7.01, 14.161], [7.383, 0.492, 12.389]]}, "structure_after_r2SCAN": {"cell_angstrom": [10.5, 10.5, 29.0], "elements": "O O O O O O Si Si Si O O O Si O Si Si Si Si O O O O O Si O O O Si O O Si O O O Si O O O Si O O Si O O O O O Si Si O Si O O O O O Si O O Si O Si O Si Si Si O O Si O O O O Hf Hf O Hf Hf O O Hf O O O Hf O O O O O O O Hf O Hf O O O O O Hf Hf O O O Hf Hf Hf O Hf O Hf O O O Hf O Hf O O O O O Hf O O O O O Hf O O Hf O Hf O O O Hf O O Hf Hf O O Ga O O O Sm O Sm O Sm Ga O Sm O O Sm Sm O O O", "tags": "11001100000011010001100001110101101101101100000100001011100001010101011112222112122221212122212121222122211211112112121221211112221211111111221211111111111111111111", "positions_angstrom": [[1.19, 5.662, 11.45], [3.572, 5.238, 10.51], [2.245, 6.961, 5.963], [9.739, 0.756, 5.177], [0.135, 1.321, 10.742], [7.518, 10.305, 9.745], [4.377, 3.445, 6.745], [8.325, 4.834, 6.525], [2.793, 5.748, 6.892], [3.972, 4.904, 6.112], [1.731, 2.239, 8.815], [9.006, 8.667, 5.504], [5.873, 8.284, 14.219], [6.858, 8.523, 11.439], [6.05, 4.673, 8.753], [7.792, 9.883, 11.304], [5.438, 9.182, 6.581], [8.047, 7.608, 6.302], [8.058, 1.578, 6.948], [7.34, 4.626, 17.738], [4.221, 7.771, 10.567], [2.16, 9.079, 7.714], [0.265, 2.458, 6.753], [9.608, 6.411, 8.536], [4.755, 3.789, 8.305], [6.699, 3.821, 9.972], [5.436, 1.7, 14.896], [0.288, 10.252, 11.13], [3.973, 8.956, 5.906], [10.383, 3.792, 10.263], [6.451, 1.424, 6.825], [7.832, 3.307, 12.372], [3.015, 9.853, 17.681], [10.213, 9.863, 7.384], [10.16, 5.174, 11.093], [2.156, 3.105, 11.268], [1.187, 9.284, 5.306], [5.678, 6.149, 9.234], [5.466, 7.13, 16.896], [9.506, 5.06, 7.638], [9.379, 6.159, 10.098], [2.527, 4.709, 11.59], [5.422, 9.258, 8.224], [1.712, 4.614, 7.363], [3.032, 2.526, 6.631], [6.487, 8.022, 6.175], [5.645, 2.652, 6.113], [4.149, 6.474, 9.618], [9.346, 2.083, 6.087], [3.34, 6.514, 8.204], [2.411, 8.58, 6.178], [6.914, 4.845, 7.372], [4.839, 8.606, 12.978], [8.411, 7.38, 7.91], [0.724, 9.446, 9.826], [9.37, 9.605, 11.586], [0.976, 2.579, 10.233], [0.404, 7.352, 8.307], [8.251, 6.157, 5.588], [1.647, 2.975, 7.386], [6.047, 0.08, 6.022], [5.227, 8.741, 11.393], [5.942, 1.275, 8.358], [6.446, 3.78, 11.585], [10.173, 9.781, 5.763], [5.967, 10.414, 9.242], [8.738, 3.546, 5.603], [5.062, 10.195, 10.606], [0.667, 8.96, 8.328], [5.381, 2.724, 12.249], [2.824, 4.678, 13.15], [6.604, 9.663, 14.679], [1.866, 7.645, 18.851], [1.58, 4.819, 22.141], [8.577, 4.813, 22.147], [-0.172, 0.678, 21.849], [-0.167, 7.402, 23.242], [6.904, 0.469, 19.24], [5.904, 2.188, 18.617], [6.831, 5.928, 21.862], [-0.219, 8.754, 19.513], [6.831, 0.679, 21.856], [5.082, 6.259, 23.673], [-0.188, 3.399, 21.658], [3.329, 2.15, 23.242], [6.886, 10.339, 17.441], [1.578, 1.01, 23.659], [0.628, 1.857, 16.938], [5.076, 3.447, 23.626], [1.602, 9.901, 19.994], [1.588, 8.702, 23.605], [3.347, 8.652, 21.654], [-0.176, 2.151, 23.241], [9.103, 5.413, 15.204], [3.338, 7.404, 23.241], [0.866, 3.157, 14.696], [8.583, 8.7, 23.619], [1.587, 7.877, 14.258], [1.584, 6.263, 23.665], [1.571, 3.449, 23.608], [5.083, 10.064, 22.137], [1.604, 0.732, 18.305], [8.579, 1.004, 23.667], [3.332, 0.679, 21.847], [5.088, 8.701, 23.617], [6.897, 3.746, 19.458], [3.215, 3.394, 19.515], [5.082, 4.814, 22.15], [1.334, 5.808, 16.382], [1.2, 5.796, 18.473], [4.916, 8.118, 15.615], [7.69, 5.273, 13.62], [5.074, 1.004, 23.665], [8.606, 9.833, 19.934], [3.122, 2.113, 17.893], [6.827, 2.15, 23.249], [2.851, 4.637, 18.025], [8.578, 10.064, 22.14], [8.629, 1.391, 14.961], [8.586, 6.257, 23.671], [3.337, 3.4, 21.661], [0.323, 10.272, 15.032], [3.335, 5.926, 21.857], [7.093, 1.916, 13.718], [8.362, 2.076, 19.418], [1.547, 4.655, 20.096], [4.997, 4.394, 19.968], [8.57, 3.448, 23.625], [6.825, 3.397, 21.664], [1.581, 10.068, 22.134], [9.879, 6.951, 18.658], [-0.171, 5.925, 21.856], [3.546, 8.815, 19.369], [1.326, 2.144, 19.702], [10.03, 3.173, 19.597], [6.904, 3.833, 14.714], [9.634, 7.79, 16.16], [7.093, 7.33, 16.991], [8.706, 6.105, 17.006], [8.668, 4.609, 20.098], [-0.173, 8.65, 21.656], [6.835, 7.404, 23.248], [1.851, 3.528, 16.527], [6.837, 8.649, 21.659], [5.095, 10.104, 19.936], [-0.063, 1.612, 15.177], [3.097, 0.221, 14.565], [4.988, 5.689, 16.513], [9.512, 5.332, 12.56], [5.549, 3.614, 16.439], [-0.115, 4.29, 17.945], [1.255, 8.305, 16.418], [0.066, 9.839, 17.865], [4.784, 10.463, 16.111], [1.735, 9.682, 13.874], [4.736, 7.762, 18.224], [8.49, 9.656, 15.933], [3.451, 3.381, 15.498], [1.464, 10.221, 12.202], [0.802, 5.706, 14.104], [3.516, 2.352, 13.547], [6.276, 5.276, 12.149], [6.894, 7.07, 14.098], [7.33, 0.497, 12.348]]}, "notes_on_the_results": {"known_limit": "Where our DFT code holds a lanthanide's 4f shell in the core, it uses pslibrary's PAW files with an added f projector. That projector was set by agreement with VASP, so a repeat in VASP isn't wholly independent. "}, "run_times": ["melt and quench of 2 cells with the learned potential PET-MAD, 64 runs (164 atoms): 3,313 to 5,301 s each on 4 vCPUs (AMD EPYC, Intel Xeon).", "r²SCAN relaxation in our DFT code, 128 runs (164 atoms): 157 to 1,051 s each on 16 vCPUs (AMD EPYC, Intel Xeon).", "HSE06 single point in our DFT code, 4 runs (164 atoms): 526 to 1,251 s each on 16 vCPUs (AMD EPYC, Intel Xeon)."]}